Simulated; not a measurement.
{"formula": "Gd2GeCl2", "space_group": "P-3m1", "property": "one free layer's structure and bands, and the energy to peel it off the crystal", "method": {"name": "r²SCAN+rVV10, with HSE06 for the gap that is marked so", "program": "dft", "known_error": "Layers with moments or a Hubbard U are all but untested against measurement, and in our tests of r²SCAN+rVV10 on others its exfoliation energies lay within the wide scatter of measurements for three crystals and 35% under the one measurement for a fourth, the gaps of 11 monolayers were on average a fifth narrower than tunnelling spectra give on a substrate (which itself narrows them), and the ionisation energies of three dichalcogenides were within 0.15 eV of the usual values on a substrate, so that with the narrow gaps their affinities came out 0.4 to 0.6 eV too large, while wide-gap BN's ionisation energy was 1.5 eV too small. Those tests were all without HSE06."}, "notes": ["The gap is called direct or indirect in the zone of the layer's magnetic cell.", "The layer's values leave out spin–orbit coupling.", "The free layer keeps the order of spins that it has within the crystal, and no other was tried.", "The shortest contact between the crystal's layers is Cl–Cl.", "The layer was relaxed with about 14 Å of vacuum between its images, keeping its symmetry, and wasn't tested for distortions or unstable vibrations. Its cell is converged to about 0.3% by its stress, with any steps made between relaxations in fixed cells.", "The space group and the ground state are the bulk crystal's, as are the sizes of the errors in the later notes, though their warnings about the method hold for the layer too.", "The remaining notes are on the crystal's structure and ground state.", "r²SCAN+rVV10 can choose the wrong magnetic order, or give one to a crystal that really has none."], "caution": "Some of these results are doubtful; see the notes after them.", "structure": {"free_layer": {"layer_group_in_its_standard_setting": "p-3m1", "cell": {"a": 4.105, "b": 7.119, "gamma": 90.0}, "columns": ["element", "x", "y", "height_Å", "moment_within_its_sphere_μB"], "atoms": [["Gd", 0.0, 0.6669, -1.639, -7.03], ["Gd", 0.5, 0.1669, -1.639, 7.03], ["Gd", 0.0, 0.3331, 1.639, 7.03], ["Gd", 0.5, 0.8331, 1.639, -7.03], ["Ge", 0.0, 0.0, 0.0, 0.0], ["Ge", 0.5, 0.5, 0.0, 0.0], ["Cl", 0.0, 0.3339, -3.203, 0.0], ["Cl", 0.5, 0.8339, -3.203, 0.0], ["Cl", 0.0, 0.6661, 3.203, 0.0], ["Cl", 0.5, 0.1661, 3.203, 0.0]], "relaxed_in": "r²SCAN+rVV10"}, "bulk_crystal": {"cell": {"a": 4.123, "c": 9.106}, "sites": [["Gd", "2d", "1/3", "2/3", 0.1794], ["Ge", "1a", 0, 0, 0], ["Cl", "2d", "1/3", "2/3", 0.6513]], "relaxed_in": "r²SCAN+rVV10", "starting_structure": "a calculated one, made by putting other elements into a structure from the Materials Project or the Crystallography Open Database and relaxing it with the learned potential PET-OMat"}}, "values": {"exfoliation_energy_meV_per_Å2": 13.8, "exfoliation_energy_meV_per_atom": 41, "layer_band_gap_eV": 0.39, "layer_gap_is_direct": true, "layer_valence_top_at": "Γ", "layer_conduction_bottom_at": "Γ", "layer_band_gap_hse06_eV": 0.55, "layer_ionisation_energy_eV": 4.52, "layer_electron_affinity_eV": 4.13, "layer_magnetic_order": "antiferromagnetic", "layer_thickness_between_outermost_nuclei_Å": 6.41, "layer_strain_when_freed_percent": -0.4, "layer_spacing_in_the_crystal_Å": 9.11, "shortest_contact_between_layers_Å": 3.64}, "ground_state": {"method": "r²SCAN+rVV10", "program": "dft", "energy_above_hull_meV_per_atom": 0, "magnetic_order": "antiferromagnetic"}, "notes_on_the_results": {"notes": ["Where the edges lie is less sure than the gap, since other valleys may come close.", "In HSE06, by the DFT code, at the same positions and without spin–orbit coupling, the layer's gap is 0.55 eV. The crystal's gap in HSE06 is 0.45 eV.", "The cell given is the layer's magnetic one, with 2 times the area of its chemical cell.", "The remaining notes are on the crystal's structure and ground state.", "In r²SCAN+rVV10, a gap as narrow as this crystal's is often half the real one, or less."]}, "run_times": {"this_property": ["r²SCAN+rVV10 single point, 8 runs (10 atoms, spin-polarised): from 8 s to 19 s (both of those: 160 k-points) on 16 vCPUs, summing to 1.7 min.", "r²SCAN+rVV10 relaxation in a fixed cell, 4 runs (10 atoms, 40 k-points, spin-polarised, cell with vacuum): from 15 s (4 steps) to 23 s (5 steps) on 16 vCPUs (Intel Xeon), summing to 70 s.", "r²SCAN+rVV10 single point with band energies, 2 runs (10 atoms, 40 k-points, spin-polarised, cell with vacuum): 15 s (bands at 22 k-points) and 66 s (bands at 83 k-points) on 16 vCPUs (Intel Xeon).", "HSE06 single point with band energies, 4 runs (10 atoms, spin-polarised): from 55 s (15 k-points, bands at 4 k-points, cell with vacuum) to 94 s (45 k-points, bands at 6 k-points) on 16 vCPUs (Intel Xeon), summing to 4.7 min.", "HSE06 single point with band energies (10 atoms, 15 k-points, bands at 4 k-points, spin-polarised, cell with vacuum): 43 s on 32 vCPUs (Intel Xeon).", "PBEsol+U single point, 4 runs (10 atoms, spin-polarised): from 4 s (8 k-points) to 15 s (6 k-points, cell with vacuum) on 4 vCPUs, summing to 33 s.", "PBEsol+U search for the lowest filling of the orbitals, 2 runs (10 atoms, spin-polarised, light settings): 15 s (8 k-points) and 50 s (6 k-points, cell with vacuum) on 4 vCPUs.", "Together these used 2.9 vCPU-hours."]}}